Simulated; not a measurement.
{"formula": "LiCa2NpN4", "space_group": "I4/mmm", "property": "electric field gradients and quadrupole couplings", "method": {"name": "r²SCAN", "program": "dft", "known_error": "In our tests on 74 crystals, 83 quadrupole couplings of various elements lay typically 10% from the measured ones, and within 25% four times in five, though small ones can be far off."}, "notes": ["The gradients are for atoms at rest. Vzz is the tensor's principal value of largest size. A coupling is the size of eQVzz/h, for the isotope's tabulated quadrupole moment Q (Stone, IAEA, INDC(NDS)-0833, 2021). A site's number counts its element's sites in the structure's order.", "Spin–orbit coupling is left out, which can move the gradients at and beside Np. In our tests it moved some heavy elements' by next to nothing, and Bi's in Bi₂Se₃ by over half.", "The remaining notes are on the crystal's structure and ground state.", "The ground state's two gaps alone don't show whether spin–orbit coupling has inverted the bands.", "With spin–orbit coupling a gap in r²SCAN is usually too narrow, unless the bands are inverted, so it needn't be nearer the real one than the gap without."], "caution": "The crystal's structure or ground state is in some doubt; see the notes after the results.", "values": {"sites": {"Li": {"Vzz_1e21_V_per_m2": 0.36, "asymmetry": 0.0, "isotope": "7Li", "quadrupole_coupling_size_MHz": 0.352, "highest_NQR_line_MHz": 0.176}, "Ca": {"Vzz_1e21_V_per_m2": 0.025, "asymmetry": 0.0, "isotope": "43Ca", "quadrupole_coupling_size_MHz": 0.025, "highest_NQR_line_MHz": 0.005}, "Np": {"Vzz_1e21_V_per_m2": null}, "N1": {"Vzz_1e21_V_per_m2": 1.74, "asymmetry": 0.4, "Vzz_axis": "at right angles to c (towards a neighbouring Li)", "isotope": "14N", "quadrupole_coupling_size_MHz": 0.861, "highest_NQR_line_MHz": 0.732}, "N2": {"Vzz_1e21_V_per_m2": 1.09, "asymmetry": 0.0, "Vzz_axis": "along c (towards a neighbouring Np)", "isotope": "14N", "quadrupole_coupling_size_MHz": 0.539, "highest_NQR_line_MHz": 0.404}}}, "structure": {"cell": {"a": 4.583, "c": 10.288}, "sites": [["Li", "2a", 0, 0, 0], ["Ca", "4d", 0, 0.5, 0.25], ["Np", "2b", 0, 0, 0.5], ["N", "4c", 0, 0.5, 0], ["N", "4e", 0, 0, 0.3124]], "relaxed_in": "r²SCAN", "starting_structure": "a calculated one from the Alexandria database"}, "ground_state": {"method": "r²SCAN", "program": "dft", "energy_above_hull_meV_per_atom": 63, "magnetic_order": "none"}, "notes_on_the_results": {"notes": ["In 10²¹ V/m², Vzz comes out as +65.1 (asymmetry 0.00) at Np. That isn't given as a value, since the f shell may be partly filled, and this calculation can't be relied on for which of its orbitals are filled.", "By Löwdin's projections, N1's p orbital along the axis of Vzz holds 1.38 electrons, and the two across it 1.35 each on average; N2's p orbital along the axis of Vzz holds 1.27 electrons, and the two across it 1.37 each on average. These counts move charge from anions to cations, so they compare only between sites with like neighbours, and to about 0.03 electron. In our tests an imbalance of under 0.2 electron followed the gradient poorly.", "The remaining notes are on the crystal's structure and ground state.", "In r²SCAN, a gap as narrow as this crystal's is often half the real one, or less."]}, "run_times": {"this_property": ["r²SCAN single point with electric field gradients (8 atoms, 400 k-points): 9 s on 4 vCPUs (AMD EPYC).", "r²SCAN single point (8 atoms, 400 k-points): 8 s on 4 vCPUs (AMD EPYC).", "Together these used 68 vCPU-seconds."]}}